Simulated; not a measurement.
{"formula": "K3CdH5", "space_group": "I4/mcm", "property": "refractive index and optical absorption", "method": {"name": "r²SCAN by independent particles, moved to HSE06's gap, without excitons, local fields, phonons or spin–orbit coupling", "program": "dft", "known_error": "In our tests on 54 crystals with direct gaps over 1.2 eV, it missed the refractive index measured below the gap by 3% on average, while Abbe numbers were about a quarter too high, and absorption near the edge was often only half the measured."}, "notes": ["Coordinates of k are in the reciprocal axes of the conventional cell.", "The remaining notes are on the crystal's structure and ground state.", "The gap in r²SCAN is typically 20 to 30% too narrow, by our tests."], "values": {"refractive_index_at_long_wavelengths": 1.7, "electronic_permittivity": 2.87, "refractive_index_at_589_nm": 1.74, "refractive_index_at_589_nm_by_polarisation": {"across c": 1.73, "along c": 1.76}, "birefringence_at_long_wavelengths": 0.023, "birefringence_at_589_nm": 0.026, "abbe_number": 22, "onset_of_direct_absorption_at_1_per_μm_eV": 4.61, "onset_above_band_gap_eV": 0.04, "onset_of_direct_absorption_at_10_per_μm_eV": 5.17, "direct_absorption_at_589_nm_per_μm": 0, "efficiency_of_an_ideal_solar_cell_0.5_μm_thick_by_direct_absorption_percent": 0.0}, "structure": {"cell": {"a": 7.592, "c": 11.686}, "sites": [["K", "4a", 0, 0, 0.25], ["K", "8h", 0.1798, 0.6798, 0], ["Cd", "4b", 0, 0.5, 0.25], ["H", "4c", 0, 0, 0], ["H", "16l", 0.1345, 0.6345, 0.3449]], "relaxed_in": "r²SCAN", "starting_structure": "a calculated one from the Alexandria database"}, "ground_state": {"method": "r²SCAN", "program": "dft", "energy_above_hull_meV_per_atom": 0, "magnetic_order": "none"}, "notes_on_the_results": {"notes": ["Every transition is moved up by 0.61 eV, which makes the least direct gap 4.61 eV, as in HSE06. The band gap in HSE06 is 4.57 eV, and without phonons nothing is absorbed between the two.", "The transition across r²SCAN's least direct gap, at a point near k = (0.24, 0, 0), is weak: its Kane energy 2|p|²/m is 0.49 eV, as a mean over polarisations (0.74 across c and 0.00 along c). The first transition at that point whose mean Kane energy is 1 eV or more lies 0.49 eV higher.", "Some polarisation reaches 1 per μm at 4.61 eV, and at 4.83 eV all of them do, a spread of 0.22 eV. By axis, it is first reached at 4.61 eV across c and 4.83 eV along c.", "Up to 12 eV, the mean ε₂, smoothed by 0.1 eV, has a peak of 6.1 at 6.3 eV.", "The onsets share the error of HSE06's gap. In our tests on crystals other than halides to which it gave 4 to 6 eV, HSE06 missed 14 measured band gaps by 0.4 eV on average, nearly always too narrow, and 28 edges of absorption by as much, either way."]}, "run_times": {"this_property": ["HSE06 single point with band energies (18 atoms, 16 k-points, bands at 4 k-points): 14 s on 16 vCPUs (Intel Xeon).", "r²SCAN single point with independent-particle optics (18 atoms, 75 k-points, 119 bands, k·p interpolation between the k-points): 69 s on 4 vCPUs (Intel Xeon).", "r²SCAN single point with independent-particle optics (18 atoms, 75 k-points, 1 k-point for the optics, 36 empty bands): 9 s on 4 vCPUs (AMD EPYC).", "Together these used 8.9 vCPU-minutes."]}}